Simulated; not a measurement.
{"formula": "Ge4SeS3", "space_group": "P-1", "property": "a dopant's or impurity's charge states, levels and formation energy", "of": {"defect": "Mg on Ge's site", "site": ["Ge", "2i", 0.3783, 0.2491, 0.8775]}, "series": ["Guests on Ge's site in Ge4SeS3 (P-1)", "Mg on Ge's site in different crystals"], "results": {"r²SCAN+rVV10": {"method": {"name": "r²SCAN+rVV10 supercell at one k-point, searched from several starting structures in PBEsol, corrected for its size, and set against HSE06's band edges, with the energies of the states that are stable or nearly so from a larger supercell of 144 atoms at four k-points", "program": "VASP 6.6.1 for the supercells and the alignment of the band edges, and our DFT code for the host's permittivities, gap in HSE06 and competing phases, with our own scripts for the search, the relaxations and the size correction", "known_error": "As it's run here, against 16 measured levels of s and p elements on a site (12 in Si or Ge), this method was 0.09 eV off on average, or 7% of the gap (34% at worst), where guessing mid-gap is 31% off. That passed our mark. It gave no value for 2 more. The tests of the method as it's run here weren't blind: the calculation, and our rules for which values count, were refined after results on those cases had been seen, though nothing was fitted to them. Formation energies were checked only for 8 interstitial 3d metals in Si, and were 0.43 eV (16%) from measured ones on average, and mostly too low.", "formation_energies": "They are VASP's, all shifted by under 0.01 eV, which is our DFT code's difference from it on single points at a charge of 0, each with its own elements. That is because VASP's PAW files here are lighter."}, "values": {"host_band_gap_in_HSE06_eV": 1.62, "stable_charges": [0], "transition_levels": [], "formation_energy_with_fermi_level_at_valence_band_top_eV": {"0": 0.97}, "formation_energy_with_fermi_level_in_mid_gap_eV": 0.97, "growth_for_these_energies": {"favours_the_defect": "most", "chemical_potentials_from_elements_at_0_K_eV": {"Mg": -2.93, "Ge": 0.0}, "in_equilibrium_with": ["the phases into which the crystal would decompose, in its place", "elemental Ge", "solid GeS₂ from the Materials Project", "solid Mg₂GeS₄ from the Materials Project"]}}, "bader_charges": {"method": "Bader's partition of r²SCAN+rVV10's density in our DFT code, on VASP's structures and spins, in units of e. They are usually much smaller than formal charges.", "by_the_cell's_charge": {"0": {"guest": 1.67, "atom_that_it_replaces": 0.86, "nearest_neighbours": [{"element": "S", "count": 4, "mean_charge": -1.03, "in_the_perfect_crystal": -0.86}]}}}, "second_code": {"method": "Our DFT code repeated the stable states in r²SCAN+rVV10 as single points on VASP's structures and spins, with its own PAW files and its own energies of the elements. It then searched each for a lower electronic state, with the spin free and the atoms held. The structures, the band edges, any change in a larger supercell and any hydrogen-like estimate are taken from the first calculation, so those aren't checked.", "formation_energy_from_the_elements_in_mid_gap": {"VASP_eV": -1.97, "dft_eV": -1.97, "difference_as_percent": 0.1}, "search_by_charge": {"0": "It found no state more than 0.05 eV lower."}}}, "HSE06": {"method": {"name": "HSE06 supercell at one k-point, with the atoms relaxed from where r²SCAN+rVV10 left them after a search in PBEsol, and corrected for its size, with r²SCAN+rVV10's changes of energy in a larger supercell of 144 atoms at four k-points", "program": "Our DFT code, after the semilocal runs in VASP 6.6.1, with our own scripts for the search, the relaxations and the size correction", "known_error": "As it's run here, against 18 measured levels of s and p elements on a site (13 in Si or Ge), this method was 0.08 eV off on average, or 9% of the gap (36% at worst), and mostly too high, where guessing mid-gap is 32% off. That passed our mark. The tests of the method as it's run here weren't blind: the calculation, and our rules for which values count, were refined after results on those cases had been seen, though nothing was fitted to them."}, "values": {"host_band_gap_eV": 1.64, "stable_charges": [0], "transition_levels": []}}, "DD-RSH-CAM": {"method": {"name": "DD-RSH-CAM supercell at one k-point, with the atoms relaxed from where r²SCAN+rVV10 left them after a search in PBEsol, and corrected for its size, with r²SCAN+rVV10's changes of energy in a larger supercell of 144 atoms at four k-points", "program": "Our DFT code, after the semilocal runs in VASP 6.6.1, with our own scripts for the search, the relaxations and the size correction", "known_error": "As it's run here, against 16 measured levels of s and p elements on a site (13 in Si or Ge), this method was 0.10 eV off on average, or 10% of the gap (42% at worst), and mostly too high, where guessing mid-gap is 31% off. That passed our mark. It gave no value for 2 more. The tests of the method as it's run here weren't blind: the calculation, and our rules for which values count, were refined after results on those cases had been seen, though nothing was fitted to them."}, "values": {"host_band_gap_eV": 1.57, "stable_charges": [0], "transition_levels": []}}}, "agreement": "The functionals r²SCAN+rVV10, HSE06 and DD-RSH-CAM agree that this defect stays neutral, with no donor or acceptor level. These results aren't independent: the hybrids start from r²SCAN+rVV10's structures and spins, or from each other's, and try no other charge, and r²SCAN+rVV10 takes HSE06's band edges.", "formation_energy_from_the_elements_in_mid_gap": {"about": "The guest comes from its element at 0 K, and any atom that it replaces returns to its own, so no compound limits their chemical potentials. The Fermi level is in the middle of HSE06's gap, and each method has its own lowest charge there. The elements have r²SCAN's structures and magnetic orders in each method, but for weak moments and moves worth under 0.05 eV, and any change that r²SCAN found in a larger supercell is added in each. Unless it's noted otherwise, the r²SCAN and rev-vdW-DF2 values are VASP's, shifted by our DFT code's difference from it on single points in r²SCAN. The HSE06 value comes from the same code and supercells as its levels, with no dispersion forces. The rev-vdW-DF2 value comes from single points in VASP on r²SCAN's structures and spins, at each charge within 0.5 eV of the lowest in r²SCAN. HSE06's and rev-vdW-DF2's formation energies haven't been checked against measurements.", "r²SCAN+rVV10": {"program": "VASP, shifted towards our DFT code", "charge": 0, "energy_eV": -1.97}, "HSE06": {"program": "our DFT code", "charge": 0, "energy_eV": -1.91, "by_charge_with_fermi_level_at_valence_band_top_eV": {"0": -1.91}}, "rev-vdW-DF2": {"program": "VASP, shifted towards our DFT code", "charge": 0, "energy_eV": -1.5}, "agreement": {"on_the_sign": "they agree", "spread_eV": 0.47, "spread_as_percent_of_the_mean_size": 26}}, "explaining_quantities": {"about": "These are for the first supercell, and the charges that came out stable, except those whose energy is only an estimate. Each functional relaxes from the last one's structure, and stops once it's predicted to gain under 8 meV more (16 in r²SCAN, after its first step), so distances may be a few hundredths of an Å off its own minimum, or still the last one's. One k-point can split bonds that should be equal, by as much as 6% for a soft centre in a narrow gap, and so a splitting of that size doesn't show a real distortion. A guest's move off its site may be false too. Orbitals are Kohn–Sham ones at the supercell's one k-point, which misses the band edges, and count from that functional's own valence-band top with no correction for the cell's charge, so they aren't transition levels. The nearest atoms needn't all be bonded.", "host_band_edges_on_r²SCAN+rVV10's_structure_with_the_mean_potentials_aligned": {"r²SCAN+rVV10": {"valence_band_top_eV": 0.0, "conduction_band_bottom_eV": 1.24}, "HSE06": {"valence_band_top_eV": -0.19, "conduction_band_bottom_eV": 1.43}}, "host_static_permittivity_in_r²SCAN_principal_values": [16.8, 17.2, 20.9], "r²SCAN+rVV10": {"moments_and_shares": "within VASP's atomic spheres", "nearest_atoms_of_the_replaced_atom_Å": {"S": [2.44, 2.44, 2.45]}, "by_charge": {"0": {"nearest_atoms_Å": {"S": [2.45, 2.45, 2.56, 2.84]}, "guest_off_its_site_Å": 0.47, "largest_move_of_a_host_atom_Å": 0.31, "the_cell's_moment_μB": 0, "highest_filled_orbital": {"eV": -0.21, "percent_on_the_guest": 0}, "lowest_empty_orbital": {"eV": 1.3, "percent_on_the_guest": 2}}}}, "HSE06": {"moments_and_shares": "Hirshfeld's and Voronoi's, in our DFT code", "nearest_atoms_of_the_replaced_atom_Å": {"S": [2.44, 2.44, 2.44]}, "by_charge": {"0": {"nearest_atoms_Å": {"S": [2.45, 2.45, 2.56, 2.84]}, "guest_off_its_site_Å": 0.47, "largest_move_of_a_host_atom_Å": 0.3, "the_cell's_moment_μB": 0, "highest_filled_orbital": {"eV": -0.22, "percent_on_the_guest": 0}, "lowest_empty_orbital": {"eV": 1.69, "percent_on_the_guest": 4}}}}, "DD-RSH-CAM": {"moments_and_shares": "Hirshfeld's and Voronoi's, in our DFT code", "nearest_atoms_of_the_replaced_atom_Å": {"S": [2.44, 2.44, 2.45]}, "by_charge": {"0": {"nearest_atoms_Å": {"S": [2.45, 2.45, 2.56, 2.83]}, "guest_off_its_site_Å": 0.47, "largest_move_of_a_host_atom_Å": 0.3, "the_cell's_moment_μB": 0, "highest_filled_orbital": {"eV": -0.21, "percent_on_the_guest": 0}, "lowest_empty_orbital": {"eV": 1.65, "percent_on_the_guest": 4}}}}}, "structure": {"host": {"relaxed_in": "r²SCAN+rVV10", "relaxed_by": "our DFT code", "cell": {"a": 5.773, "b": 5.773, "c": 11.269, "alpha": 101.96, "beta": 101.63, "gamma": 101.46}, "sites": [["Ge", "2i", 0.1141, 0.2519, 0.1172], ["Ge", "2i", 0.2436, 0.6238, 0.6297], ["Ge", "2i", 0.2426, 0.8629, 0.371], ["Ge", "2i", 0.3783, 0.2491, 0.8775], ["Se", "2i", 0.299, 0.2985, 0.3499], ["S", "2i", 0.1939, 0.2135, 0.657], ["S", "2i", 0.2077, 0.6946, 0.1495], ["S", "2i", 0.2966, 0.8087, 0.8512]], "starting_structure": "an ordered model of a disordered alloy, made by putting other elements into a structure from the Materials Project or the Crystallography Open Database and relaxing it with the learned potential PET-OMat"}, "defect_in_r²SCAN+rVV10": {"supercell_vectors_Å": [[2.353, -11.303, 0.0], [-11.546, -0.059, -0.001], [-3.515, 2.827, -10.665]], "the_16_nearest_atoms_from_the_guest_by_charge_Å": {"0": [["S", -0.15, -2.39, -0.52], ["S", 2.3, 0.7, -0.51], ["S", -0.74, 0.6, -2.37], ["S", 1.07, -0.89, 2.47], ["Ge", -2.35, -0.37, 2.21], ["Ge", -0.11, 2.35, 2.28], ["Ge", -2.5, -2.68, -0.25], ["S", -1.33, 3.44, -0.59], ["Ge", 2.13, 3.07, -0.24], ["S", -3.65, 0.63, -0.63], ["Ge", 2.6, 0.33, -2.89], ["Ge", 0.22, -2.64, -2.89], ["Ge", 3.46, -0.43, 2.16], ["S", -2.49, 2.01, 2.65], ["Ge", 3.25, -2.59, -0.27], ["Ge", 1.15, -3.34, 2.22]]}}}, "notes": {"on all the methods": ["Charges from +2 to −2 were calculated, in a supercell of 64 atoms whose images lie 11.5 Å apart. There, at one mean-value k-point, away from Γ, VASP relaxed 67 defect structures with PBEsol, and then, with r²SCAN+rVV10, the best at each charge that the defect held. A relaxation stops, often at its first step in the second functional, once it is predicted to gain under 4 meV more in the first or 8 meV in the second (16 after its first step), and that gain is counted. One that runs out of steps may have up to 50 meV left. The size correction (after Kumagai and Oba) uses a static permittivity of 17 to 21 by axis. Of the structures in PBEsol, 4 began from random distortions on the reported site, at a charge of 0. Where PBEsol left other forms near the best there, the lowest few were relaxed in r²SCAN+rVV10 too. That stage found no clearly lower state that is counted. Each of three sites of Ge had its own search through the charges. The numbers here are for the site Ge4, on which the defect costs least in r²SCAN+rVV10, to within 0.1 eV, in mid-gap. Of the four sites that Ge has, only three were calculated.", "The levels on the other sites are only for information, and are from r²SCAN+rVV10's energies in the first supercell, counted from HSE06's valence-band top. On Ge1 it costs 0.05 eV more in mid-gap, and has no level in the gap. On Ge3 it costs 0.16 eV more in mid-gap, and has no level in the gap.", "An electron that might trap itself beside it wasn't sought.", "Only the nearest neighbours are listed, so longer bonds may be left out.", "An element's sites are numbered in the order in which the structure lists them.", "Every value leaves out spin–orbit coupling, which in r²SCAN+rVV10 hardly changes the host's gap.", "The host was relaxed with its symmetry kept. On a coarser k-mesh that both codes took, VASP's gap with the supercell's PAW files differs from our DFT code's in HSE06 by +0.005 eV (+0.3%), and in DD-RSH-CAM by +0.045 eV (+2.9%). The conduction-band bottom is set by our DFT code's gap, so depths below it from VASP's cells would change by as much against VASP's own.", "DD-RSH-CAM's share of exact exchange comes from the electronic permittivity in r²SCAN, and wasn't made self-consistent. Fitted to the screening in the random-phase approximation on r²SCAN's bands, its inverse range is 1.26 Å⁻¹.", "The search can still miss a lower structure. In 91 settled defects of a random sample, twelve further random starting structures at each charge that they held lowered the least energy at some Fermi level by over 0.1 eV in 11, in r²SCAN's first supercell. The median of those falls was 0.4 eV (17% of the gap), and the largest 1.9 eV. Counting unstable charges too, 27 of 424 states fell by over 0.1 eV. This record's values include no such further random structures.", "To scale any error here, 0.1 eV is 6.2% of this crystal's gap in HSE06. The tests and other runs of ours that the methods' notes cite mostly used earlier builds of the programs."], "on r²SCAN+rVV10": ["Aligned by the mean electrostatic potential, HSE06's valence-band top lies 0.19 eV below r²SCAN+rVV10's, and its conduction-band bottom 0.19 eV above r²SCAN+rVV10's, whose gap is 1.24 eV with the supercell's settings. Unless it is said below, a deep level stays put while those edges move, so its depth changes by that edge's shift.", "With r²SCAN+rVV10, VASP also relaxed the states that are stable or nearly so in a larger supercell, of 144 atoms whose images lie 15.3 Å apart, and corrected them likewise. That changed their energies by +0.01 eV at 0. In that cell they and the perfect crystal were last relaxed with four k-points in place of one, which by itself changed their energies by up to 0.03 eV. The results include those changes, while the structures are the first cell's. Any other charge takes the change of the nearest one that was repeated. Counting from the valence-band top, the first cell alone gave no level in the gap.", "The defect is neutral at every Fermi level, with no level in the gap.", "At a charge of 0, it has 4 S at 2.45 to 2.84 Å, where Ge had 3 S at 2.44 Å, and lies 0.5 Å off the site.", "These energies put the crystal 27 meV per atom above its competing phases of other formulas, which is within the functional's error, so it is taken as level with them, which narrows the chemical potentials' range or fixes them.", "With the Fermi level at the valence-band top, the formation energy is 2.12 eV at a charge of +2. By these runs that charge is never stable, and in a larger cell the defect may not keep it.", "The chemical potentials rest on energies at 0 K in r²SCAN+rVV10, by our DFT code, of the elements, the host and any competing phases, each relaxed within its symmetry and searched for lower magnetic states in small cells. Those phases were picked from lists of known and predicted crystals by earlier calculations and learned potentials' estimates, so one may have been missed. Unmeasured cells that seem to be only the host with a little of the guest weren't counted."], "on HSE06": ["Our DFT code then relaxed the perfect cell and two of the defect's structures in HSE06, on the same lattice but without dispersion forces. The perfect cell's atoms moved by up to 0.02 Å, which gained 0.02 eV, and the defect's structures were given the same moves beforehand. The valence-band top and the gap of 1.64 eV are HSE06's by our DFT code for the crystal's own cell, whose atoms were relaxed likewise, but on a k-mesh and with its symmetry kept. That widened the gap by 0.02 eV.", "At each structure's end our DFT code searched for a lower electronic state, with the net spin free. The atoms were held in that search, so it can miss a state that is lower only once they have moved. For the states that count it found none more than 0.03 eV lower.", "With r²SCAN+rVV10, VASP also relaxed the states that are stable or nearly so in a larger supercell, of 144 atoms whose images lie 15.3 Å apart, and corrected them likewise. That changed their energies by +0.01 eV at 0. In that cell they and the perfect crystal were last relaxed with four k-points in place of one, which by itself changed their energies by up to 0.03 eV. HSE06 wasn't run in that cell, and its energies at those charges are given the same changes. Any other charge takes the change of the nearest one that was repeated.", "The defect is neutral at every Fermi level, with no level found in the gap. No positive state was found to be stable in the gap (though the crossing (+2/0) lies only 0.49 eV inside the valence band). No negative state was found to be stable in the gap.", "Counting from the valence-band top, the study from r²SCAN+rVV10's energies, in HSE06's gap of 1.62 eV on r²SCAN's structure, has no level in the gap.", "At a charge of 0, it has 4 S at 2.45 to 2.84 Å, where Ge had 3 S at 2.43 Å, and lies 0.5 Å off the site.", "The defect's own relaxation in HSE06 gained 0.02 eV at +2 and 0.01 eV at 0."], "on DD-RSH-CAM": ["Our DFT code then relaxed the perfect cell and two of the defect's structures in DD-RSH-CAM, on the same lattice but without dispersion forces. The perfect cell's atoms moved by up to 0.01 Å, which gained 0.01 eV, and the defect's structures were given the same moves beforehand. The valence-band top and the gap of 1.57 eV are DD-RSH-CAM's by our DFT code for the crystal's own cell, whose atoms were relaxed likewise, but on a k-mesh and with its symmetry kept. That widened the gap by 0.01 eV. DD-RSH-CAM's share of exact exchange falls from 100% at short range to 9% at long range, which is the inverse of the crystal's electronic permittivity, and is half way between at 0.4 Å.", "At each structure's end our DFT code searched for a lower electronic state, with the net spin free. The atoms were held in that search, so it can miss a state that is lower only once they have moved. For the states that count it found none more than 0.03 eV lower.", "With r²SCAN+rVV10, VASP also relaxed the states that are stable or nearly so in a larger supercell, of 144 atoms whose images lie 15.3 Å apart, and corrected them likewise. That changed their energies by +0.01 eV at 0. In that cell they and the perfect crystal were last relaxed with four k-points in place of one, which by itself changed their energies by up to 0.03 eV. DD-RSH-CAM wasn't run in that cell, and its energies at those charges are given the same changes. Any other charge takes the change of the nearest one that was repeated.", "The defect is neutral at every Fermi level, with no level found in the gap. No positive state was found to be stable in the gap (though the crossing (+2/0) lies only 0.47 eV inside the valence band). No negative state was found to be stable in the gap.", "Counting from the valence-band top, the study from r²SCAN+rVV10's energies, in HSE06's gap of 1.6 eV, has no level in the gap.", "At a charge of 0, it has 4 S at 2.45 to 2.83 Å, where Ge had 3 S at 2.44 Å, and lies 0.5 Å off the site.", "The defect's own relaxation in DD-RSH-CAM gained 0.02 eV at +2 and 0.01 eV at 0."]}, "run_times": ["HSE06 single point, with a search for lower states, in our DFT code (64 atoms): 179 s on 8 vCPUs (AMD EPYC).", "HSE06 relaxation, with a search for lower states, in our DFT code, 3 runs (64 atoms): 161 to 228 s each on 8 vCPUs (AMD EPYC).", "HSE06 band edges of the host in our DFT code, 2 runs (16 atoms): 18 to 26 s each on 16 vCPUs (AMD EPYC).", "HSE06 relaxation of the host's own cell in our DFT code (16 atoms): 64 s on 8 vCPUs (Intel Xeon).", "DD-RSH-CAM single point, with a search for lower states, in our DFT code (64 atoms): 254 s on 8 vCPUs (AMD EPYC).", "DD-RSH-CAM relaxation, with a search for lower states, in our DFT code, 3 runs (64 atoms): 337 to 794 s each on 8 vCPUs (Intel Xeon).", "DD-RSH-CAM band edges of the host in our DFT code, 2 runs (16 atoms): 22 to 32 s each on 16 vCPUs (AMD EPYC).", "DD-RSH-CAM relaxation of the host's own cell in our DFT code (16 atoms): 215 s on 8 vCPUs (Intel Xeon).", "HSE06 single point of a reference in our DFT code, 2 runs (2 atoms): 16 to 17 s each on 8 vCPUs (AMD EPYC).", "r²SCAN+rVV10 single point, with a search for lower states, in our DFT code, 2 runs (64 atoms): 46 to 104 s each on 8 vCPUs (AMD EPYC, Intel Xeon).", "r²SCAN+rVV10 single point of a reference in our DFT code, 2 runs (2 atoms): 3 to 5 s each on 8 vCPUs (AMD EPYC, Intel Xeon)."]}